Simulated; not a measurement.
{"series": "The residual resistivity of metals with S on sites of the host, about 6 for each 100 of all the crystal's sites", "what_changes": "the host", "about": "These values are gathered from the members' own records, and the series may have further members that aren't given here. A pair of members is compared in the methods that have both. The methods disagree on it if two put it in opposite orders, each by more than any stated margin, and it's otherwise too close to tell if one is within that margin. Signs are counted likewise. A percentage is null where the mean size is within the margin. Agreement between methods doesn't show that they're right.", "quantities": [{"quantity": "the residual resistivity, in µΩ·cm", "methods_and_checks": ["The Kubo–Greenwood formula on plane-wave DFT in VASP, with our own extrapolation from an added scattering rate η to none, in three random supercells of about 200 sites, with their atoms at rest after relaxations by a learned potential and then PBEsol. The cells' scatter leaves a value unsure by several per cent or more, in all the methods alike, so close members' order is unsure. We didn't calculate whether a crystal would hold so much disorder. We compared about 680 of our results with about 3 defects for each 100 sites, in PBEsol, with the dilute limit by another method and program, which they needn't match exactly. In hosts with ample carriers, about 530 defects with no spin gave a median of 0.99 times that limit, with four fifths between 0.78 and 1.22 times, and all between 0.3 and 2.5. Another 70 weak scatterers, whose limit is under 5 µΩ·cm, gave 0.8 to 2.3 times, and 34 that were run with spin 0.2 to 1.9. In semimetals and other hosts with few carriers, 46 gave 0.1 to 3.3 times. That leaves out the cases that we call unresolved and ten whose guests lay in another place, and no larger amount was compared. The functionals share these errors, so their spread is no bound on them. This method narrowly passed its lab check on crystals. r²SCAN (or PBEsol, for three with moments) was off by a factor of 1.32 on average, where our limit for passing is 1.35, against the measured residual resistivities of 21 crystals with 2 to 26% of vacancies or solutes. It gave 0.6 to 1.3 times the measured value, but 3.5 times for one nitride whose perfect crystal is unstable. It put in the right order all ten pairs that differ only in amount, and whose measured values differ by over 20%. None had interstitials or exchanged atoms, and none was of NiAl, TiN, Ru, Mo, Rh or Ir."], "members": [{"member": "Cu (fcc), with 5.8 for each 100 of all its sites", "r²SCAN": 52.5, "PBEsol": 50.7, "LDA": 50.6}, {"member": "Al (fcc), with 5.8 for each 100 of all its sites", "note": "In the relaxation up to 15 of a cell's atoms on sites moved by over 0.6 Å, so many of its defects may have changed their form, and the name says only how they began.", "r²SCAN": 24.6, "PBEsol": 22.2, "LDA": 21.7}, {"member": "Ir (fcc), with 5.8 for each 100 of all its sites", "note": "A relaxation stopped early, with forces of up to 0.19 eV/Å and pressures of up to 0.1 GPa.", "r²SCAN": 28.6, "PBEsol": 28.3, "LDA": 28.0}, {"member": "Mo (bcc), with 6.0 for each 100 of all its sites", "r²SCAN": 51.5, "PBEsol": 49.8, "LDA": 49.1}, {"member": "Rh (fcc), with 5.8 for each 100 of all its sites", "note": "In the relaxation up to 9 of a cell's atoms on sites moved by over 0.6 Å, so many of its defects may have changed their form, and the name says only how they began.", "r²SCAN": 25.1, "PBEsol": 24.8, "LDA": 24.6}, {"member": "Ru (hcp), with 6.2 for each 100 of all its sites", "r²SCAN": 49.2, "PBEsol": 49.0, "LDA": 48.5}, {"member": "W (bcc), with 6.0 for each 100 of all its sites", "note": "Spin–orbit coupling, which these values lack, raised the resistivity of a lone defect of their sort by 46% in our other runs. A relaxation stopped early, with forces of up to 0.13 eV/Å and pressures of up to 0.2 GPa.", "r²SCAN": 75.2, "PBEsol": 67.7, "LDA": 64.8}], "agreement": {"margin": 2.0, "all methods": {"on_each_member's_sign": {"agree": 7, "disagree": 0}, "on_each_pair's_order": {"agree": 17, "disagree": 0, "too_close_to_tell": 4}}, "PBEsol against r²SCAN": {"on_each_member's_sign": {"agree": 7, "disagree": 0}, "on_each_pair's_order": {"agree": 17, "disagree": 0, "too_close_to_tell": 4}, "mean_difference": -2.03, "mean_absolute_difference_as_percent_of_the_mean_size": 4.6, "mean_absolute_difference_in_changes_between_members_as_percent_of_their_mean_size": 12.0}, "LDA against r²SCAN": {"on_each_member's_sign": {"agree": 7, "disagree": 0}, "on_each_pair's_order": {"agree": 18, "disagree": 0, "too_close_to_tell": 3}, "mean_difference": -2.77, "mean_absolute_difference_as_percent_of_the_mean_size": 6.3, "mean_absolute_difference_in_changes_between_members_as_percent_of_their_mean_size": 15.7}}}]}